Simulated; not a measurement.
{"formula": "C10H13ClN4O", "space_group": "Cc", "property": "spin–orbit splittings at the band edges", "method": {"name": "r²SCAN with spin–orbit coupling", "program": "dft", "known_error": "In our tests on 11 semiconductors with no atom heavier than tellurium, r²SCAN's split-off energies were typically 5% under the measured ones (in Carrier and Wei, arXiv:cond-mat/0403409), while its gaps are usually too narrow, and its spin splittings have had only one test against measurement (Sakano et al., arXiv:1205.3005)."}, "notes": ["The bands, and so the gap, were made self-consistent with spin–orbit coupling, with no atom moved.", "Coordinates of k are in the reciprocal axes of the conventional cell.", "The remaining notes are on the crystal's structure and ground state.", "In a crystal of molecules, the gap in r²SCAN+rVV10 was typically 35 to 45% narrower than by G₀W₀ in our tests."], "values": {"r²SCAN_gap_without_the_coupling_eV": 3.2, "r²SCAN_gap_with_the_coupling_eV": 3.2, "valence_top_at": "zone-boundary point k = (0.5, 0.5, 0)", "conduction_bottom_at": "near k = (0.83, 0, −0.5)", "valence_spin_splitting_meV": 0, "valence_spin_splitting_coefficient_α_eV_Å": "under 0.05", "conduction_spin_splitting_meV": 0}, "structure": {"cell": {"a": 14.187, "b": 11.017, "c": 7.368, "beta": 115.93}, "sites": [["C", "4a", 0, 0.0616, 0], ["C", "4a", 0.0266, 0.3266, 0.4078], ["C", "4a", 0.034, 0.3003, 0.6165], ["C", "4a", 0.2538, 0.2104, 0.3109], ["C", "4a", 0.3268, 0.3044, 0.4165], ["C", "4a", 0.3272, 0.4128, 0.3153], ["C", "4a", 0.3339, 0.1649, 0.7615], ["C", "4a", 0.3402, 0.1877, 0.9705], ["C", "4a", 0.4218, 0.2883, 0.6009], ["C", "4a", 0.4421, 0.1399, 0.1362], ["H", "4a", 0.0313, 0.4251, 0.3913], ["H", "4a", 0.0328, 0.2021, 0.6385], ["H", "4a", 0.0809, 0.0587, 0.4148], ["H", "4a", 0.0894, 0.2843, 0.3835], ["H", "4a", 0.1091, 0.3347, 0.7296], ["H", "4a", 0.157, 0.0291, 0.1349], ["H", "4a", 0.1871, 0.24, 0.1705], ["H", "4a", 0.2649, 0.2097, 0.6488], ["H", "4a", 0.2723, 0.1431, 0.9747], ["H", "4a", 0.327, 0.0676, 0.729], ["H", "4a", 0.3336, 0.2855, 0.99], ["H", "4a", 0.4452, 0.0413, 0.1179], ["H", "4a", 0.4456, 0.1561, 0.2855], ["O", "4a", 0.2627, 0.1016, 0.3572], ["N", "4a", 0.0086, 0.1496, 0.1308], ["N", "4a", 0.0871, 0.0061, 0.0174], ["N", "4a", 0.4079, 0.481, 0.3516], ["N", "4a", 0.4264, 0.2121, 0.7461], ["Cl", "4a", 0.2104, 0.4631, 0.1181]], "relaxed_in": "r²SCAN+rVV10", "starting_structure": "a measured one from the Crystallography Open Database"}, "ground_state": {"method": "r²SCAN+rVV10", "program": "dft", "energy_above_hull_meV_per_atom": 216, "magnetic_order": "none"}, "notes_on_the_results": {"notes": ["Without the coupling, neither edge is a threefold level that lies clear of the other bands, so no split-off energy is given.", "Spins at the valence edge: the band's two branches lie within 1 meV of each other. Near the zone-boundary point k = (0.5, 0.5, 0) they have no splitting that is linear in k, or one with a coefficient under 0.05 eV Å.", "Spins at the conduction edge: the band's two branches lie within 1 meV of each other. The edge lies 0.082 Å⁻¹ from the zone-boundary point k = (1, 0, −0.5), where time reversal makes them meet, and 14 meV lower than the band there. That is more than the splitting, so the edge has been moved by something else, and no linear coefficient describes it."]}, "run_times": {"this_property": ["r²SCAN single point, 2 runs (58 atoms): 10 s (24 k-points) and 21 s (75 k-points) on 16 vCPUs (AMD EPYC).", "r²SCAN single point with band energies, 3 runs (58 atoms, 24 k-points): from 15 s (bands at 15 k-points) to 29 s (bands at 69 k-points) on 16 vCPUs (AMD EPYC), summing to 66 s.", "r²SCAN+SOC single point with band energies (58 atoms, 24 k-points, with a search for the band edges over many further k-points): 1.7 min on 16 vCPUs (AMD EPYC).", "Together these used 53 vCPU-minutes."]}}